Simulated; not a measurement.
{"formula": "Cs3HgCl5", "space_group": "Pnma", "property": "band gap", "method": {"name": "HSE06, without phonons or spin–orbit coupling, but for the values that name the coupling", "program": "dft"}, "notes": ["The change that spin–orbit coupling makes to the gap is from HSE06 made self-consistent with it."], "values": {"band_gap_eV": 4.25, "gap_type": "direct", "valence_top_at": "Γ", "conduction_bottom_at": "Γ", "least_direct_gap_eV": 4.25, "band_gap_with_spin_orbit_eV": 4.23, "least_direct_gap_with_spin_orbit_eV": 4.23}, "structure": {"cell": {"a": 8.689, "b": 10.808, "c": 13.346}, "sites": [["Cs", "4c", 0.0844, 0.25, 0.0504], ["Cs", "8d", 0.0849, 0.0203, 0.3343], ["Hg", "4c", 0.2126, 0.25, 0.6174], ["Cl", "4c", 0.1122, 0.25, 0.7932], ["Cl", "4c", 0.3296, 0.25, 0.2609], ["Cl", "4c", 0.4644, 0.25, 0.9896], ["Cl", "8d", 0.1875, 0.5452, 0.0697]], "relaxed_in": "r²SCAN+rVV10", "starting_structure": "a calculated one from the Materials Project"}, "ground_state": {"method": "r²SCAN+rVV10", "program": "dft", "energy_above_hull_meV_per_atom": 8, "band_gap_eV": 3.34, "band_gap_with_spin_orbit_eV": 3.31, "magnetic_order": "none"}, "notes_on_the_results": {"on_the_method": {"known_error": "In our tests on ten ionic halides to which it gave 4 to 6 eV, HSE06 was 1.1 to 2.6 eV narrower than the measured band gap."}}, "run_times": {"this_property": ["HSE06 single point with band energies (36 atoms, 4 k-points, bands at 6 k-points): 42 s on 32 vCPUs (AMD EPYC).", "HSE06 single point (36 atoms, 4 k-points): 23 s on 32 vCPUs (AMD EPYC).", "HSE06+SOC single point (36 atoms, 4 k-points): 1.9 min on 32 vCPUs (AMD EPYC).", "Together these used 94 vCPU-minutes."]}}